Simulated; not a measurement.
{"material": "amorphous Ta₀.₆Si₀.₄O₂.₃ on 4H-SiC", "family": "amorphous insulators on GaN and silicon carbide", "design": {"channel": "4H-SiC", "host": "Ta", "guest": "Si", "share": 0.4, "nitrogen": 0}, "what": "one periodic stack of amorphous Ta₀.₆Si₀.₄O₂.₃ and 4H-SiC(0001), with two interfaces", "formula": "Ta18C120H24O81Si132", "method": "Quenched from the melt with the learned potential PET-MAD, and partly relaxed in r²SCAN with the channel's inner planes held. The barriers use this stack's line-up, HSE06 edges for the channel, and dielectric-dependent PBE0 edges for the vibrating glass. The channel is two mirrored halves, whose backs are capped with hydrogen and face each other across a gap.", "check_against_measurements": {"summary": "Barriers for holes were compared with 18 photoemission values from three groups, mostly of simple oxides on GaN. A change of insulator within one group's values was 0.63 eV off, against 1.03 eV for predicting no change, but among the metal oxides alone it was hardly better than predicting no change. Barriers for electrons failed the same check (1.6 eV off, no better than no change), and oxynitrides, the interface's own dipole and the other properties are unchecked.", "properties": {"barrier for holes": {"bar": "missed, with an error in a change of 0.63 eV, where 0.5 was allowed and predicting no change gives 1.03", "least_change_taken_as_resolved": "0.65 eV"}}, "failed": {"barrier for electrons": "an error in a change of 1.63 eV, against a bar of 0.50 and 1.60 for predicting no change"}}, "known_limit": "Against 12 measured cases on GaN and SiC, ten of this method's conduction edges were within about 0.8 eV, as often high as low. MgO's was about 3 eV too low, and that of an oxide of Al and Ti 1.5 eV too high. So a change in the barrier for electrons between insulators was no better than predicting none.", "caveats": ["By our own rule, a cell is partly crystallised if its cations' strongest Bragg peak is over half a perfect crystal's. Glassy ones have 0.15 to 0.4 of it, and some lie between.", "The hybrid's gaps of these glasses can miss those of real films by about 2 eV either way. Silica's is 9.9 eV against a measured 8.9 (Afanas'ev and Stesmans, 2000), and MgO's barriers on GaN are 2.3 eV for holes and 0.1 for electrons, against a measured 1.2 and 2.8 (Supardan and colleagues, 2019)."], "quench_ps": 13.8, "partly_crystallised": false, "strongest_bragg_peak_of_the_cations": 0.267, "barriers_ev": {"electrons": 0.887, "holes": 2.352}, "r2scan_gap_at_one_k_point_ev": 2.735, "largest_force_left_ev_angstrom": 0.114, "structure_from_learned_potential": {"lattice_angstrom": [[9.228, 5.328, 0.0], [-9.228, 5.328, 0.0], [0.0, 0.0, 46.284]], "sites_fractional": [["Si", 0.0005, 0.5078, 0.5923], ["Si", 0.1643, 0.837, 0.592], ["Si", 0.9969, 0.002, 0.5913], ["Si", 0.1676, 0.3358, 0.5922], ["Si", 0.3336, 0.6712, 0.593], ["Si", 0.333, 0.1728, 0.5923], ["Si", 0.4999, 0.5022, 0.5918], ["Si", 0.6676, 0.8393, 0.5911], ["Si", 0.502, 0.0071, 0.592], ["Si", 0.667, 0.3417, 0.592], ["Si", 0.835, 0.6727, 0.591], ["Si", 0.8297, 0.1697, 0.5926], ["C", 0.1679, 0.6713, 0.5787], ["C", 0.3328, 0.0041, 0.5797], ["C", 0.165, 0.1684, 0.5784], ["C", 0.3338, 0.5041, 0.579], ["C", 0.4997, 0.8377, 0.5789], ["C", 0.4995, 0.3367, 0.5779], ["C", 0.6665, 0.6702, 0.5787], ["C", 0.8328, 0.0055, 0.5778], ["C", 0.6668, 0.1737, 0.5784], ["C", 0.8344, 0.5056, 0.5781], ["C", 0.9998, 0.8372, 0.5776], ["C", 0.9996, 0.3377, 0.5803], ["Si", 0.1669, 0.6673, 0.5379], ["Si", 0.3332, 0.0007, 0.5382], ["Si", 0.1663, 0.1669, 0.5378], ["Si", 0.3334, 0.5007, 0.538], ["Si", 0.4997, 0.8339, 0.5379], ["Si", 0.4998, 0.3337, 0.5376], ["Si", 0.6665, 0.667, 0.5377], ["Si", 0.8332, 0.0012, 0.5375], ["Si", 0.6667, 0.1679, 0.5378], ["Si", 0.8336, 0.5008, 0.5375], ["Si", 1.0, 0.8338, 0.5373], ["Si", 0.9998, 0.334, 0.5384], ["C", 0.1667, 0.5, 0.5242], ["C", 0.3333, 0.8333, 0.5242], ["C", 0.1667, 1.0, 0.5242], ["C", 0.3333, 0.3333, 0.5242], ["C", 0.5, 0.6667, 0.5242], ["C", 0.5, 0.1667, 0.5242], ["C", 0.6667, 0.5, 0.5242], ["C", 0.8333, 0.8333, 0.5242], ["C", 0.6667, 1.0, 0.5242], ["C", 0.8333, 0.3333, 0.5242], ["C", 0.0, 0.6667, 0.5242], ["C", 0.0, 0.1667, 0.5242], ["Si", 0.1667, 0.5, 0.4833], ["Si", 0.3333, 0.8333, 0.4833], ["Si", 0.1667, 1.0, 0.4833], ["Si", 0.3333, 0.3333, 0.4833], ["Si", 0.5, 0.6667, 0.4833], ["Si", 0.5, 0.1667, 0.4833], ["Si", 0.6667, 0.5, 0.4833], ["Si", 0.8333, 0.8333, 0.4833], ["Si", 0.6667, 1.0, 0.4833], ["Si", 0.8333, 0.3333, 0.4833], ["Si", 0.0, 0.6667, 0.4833], ["Si", 0.0, 0.1667, 0.4833], ["C", 0.1667, 0.6667, 0.4697], ["C", 0.3333, 0.0, 0.4697], ["C", 0.1667, 0.1667, 0.4697], ["C", 0.3333, 0.5, 0.4697], ["C", 0.5, 0.8333, 0.4697], ["C", 0.5, 0.3333, 0.4697], ["C", 0.6667, 0.6667, 0.4697], ["C", 0.8333, 0.0, 0.4697], ["C", 0.6667, 0.1667, 0.4697], ["C", 0.8333, 0.5, 0.4697], ["C", 0.0, 0.8333, 0.4697], ["C", 0.0, 0.3333, 0.4697], ["Si", 0.1667, 0.6667, 0.4289], ["Si", 0.3333, 0.0, 0.4289], ["Si", 0.1667, 0.1667, 0.4289], ["Si", 0.3333, 0.5, 0.4289], ["Si", 0.5, 0.8333, 0.4289], ["Si", 0.5, 0.3333, 0.4289], ["Si", 0.6667, 0.6667, 0.4289], ["Si", 0.8333, 0.0, 0.4289], ["Si", 0.6667, 0.1667, 0.4289], ["Si", 0.8333, 0.5, 0.4289], ["Si", 0.0, 0.8333, 0.4289], ["Si", 0.0, 0.3333, 0.4289], ["C", 1.0, 0.5, 0.4154], ["C", 0.1667, 0.8333, 0.4154], ["C", 0.0, 0.0, 0.4154], ["C", 0.1667, 0.3333, 0.4154], ["C", 0.3333, 0.6667, 0.4154], ["C", 0.3333, 0.1667, 0.4154], ["C", 0.5, 0.5, 0.4154], ["C", 0.6667, 0.8333, 0.4154], ["C", 0.5, 1.0, 0.4154], ["C", 0.6667, 0.3333, 0.4154], ["C", 0.8333, 0.6667, 0.4154], ["C", 0.8333, 0.1667, 0.4154], ["Si", 1.0, 0.5, 0.3745], ["Si", 0.1667, 0.8333, 0.3745], ["Si", 0.0, 0.0, 0.3745], ["Si", 0.1667, 0.3333, 0.3745], ["Si", 0.3333, 0.6667, 0.3745], ["Si", 0.3333, 0.1667, 0.3745], ["Si", 0.5, 0.5, 0.3745], ["Si", 0.6667, 0.8333, 0.3745], ["Si", 0.5, 1.0, 0.3745], ["Si", 0.6667, 0.3333, 0.3745], ["Si", 0.8333, 0.6667, 0.3745], ["Si", 0.8333, 0.1667, 0.3745], ["C", 0.1667, 0.6667, 0.3609], ["C", 0.3333, 0.0, 0.3609], ["C", 0.1667, 0.1667, 0.3609], ["C", 0.3333, 0.5, 0.3609], ["C", 0.5, 0.8333, 0.3609], ["C", 0.5, 0.3333, 0.3609], ["C", 0.6667, 0.6667, 0.3609], ["C", 0.8333, 0.0, 0.3609], ["C", 0.6667, 0.1667, 0.3609], ["C", 0.8333, 0.5, 0.3609], ["C", 0.0, 0.8333, 0.3609], ["C", 0.0, 0.3333, 0.3609], ["H", 0.1667, 0.6667, 0.3377], ["H", 0.3333, 0.0, 0.3377], ["H", 0.1667, 0.1667, 0.3377], ["H", 0.3333, 0.5, 0.3377], ["H", 0.5, 0.8333, 0.3377], ["H", 0.5, 0.3333, 0.3377], ["H", 0.6667, 0.6667, 0.3377], ["H", 0.8333, 0.0, 0.3377], ["H", 0.6667, 0.1667, 0.3377], ["H", 0.8333, 0.5, 0.3377], ["H", 0.0, 0.8333, 0.3377], ["H", 0.0, 0.3333, 0.3377], ["Si", 0.9935, 0.4979, 0.9994], ["Si", 0.155, 0.8319, 0.9974], ["Si", 0.9979, 0.0001, 0.0011], ["Si", 0.1669, 0.3374, 0.9994], ["Si", 0.3365, 0.6702, 0.9989], ["Si", 0.3323, 0.1694, 0.002], ["Si", 0.5029, 0.5034, 0.0002], ["Si", 0.6694, 0.8315, 0.0007], ["Si", 0.5021, 0.0029, 0.9968], ["Si", 0.6643, 0.3328, 0.0015], ["Si", 0.8274, 0.6587, 0.002], ["Si", 0.834, 0.1671, 0.0005], ["C", 0.1648, 0.6681, 0.0109], ["C", 0.3301, 0.9975, 0.0111], ["C", 0.1648, 0.1691, 0.0137], ["C", 0.3338, 0.5023, 0.0129], ["C", 0.5018, 0.8368, 0.0123], ["C", 0.4984, 0.3344, 0.0143], ["C", 0.666, 0.6657, 0.0153], ["C", 0.833, 0.001, 0.014], ["C", 0.6653, 0.1652, 0.0132], ["C", 0.8316, 0.497, 0.0153], ["C", 0.9949, 0.8312, 0.014], ["C", 0.0004, 0.3352, 0.0132], ["Si", 0.1663, 0.6673, 0.0533], ["Si", 0.3328, 0.9987, 0.0535], ["Si", 0.1662, 0.1675, 0.0546], ["Si", 0.3334, 0.5006, 0.054], ["Si", 0.5003, 0.8343, 0.0537], ["Si", 0.4999, 0.334, 0.0548], ["Si", 0.6665, 0.6664, 0.0551], ["Si", 0.8331, 1.0, 0.0546], ["Si", 0.6661, 0.1658, 0.0541], ["Si", 0.8332, 0.4994, 0.0551], ["Si", 0.9993, 0.8328, 0.0545], ["Si", 0.0002, 0.3339, 0.0542], ["C", 0.1667, 0.5, 0.0679], ["C", 0.3333, 0.8333, 0.0679], ["C", 0.1667, 1.0, 0.0679], ["C", 0.3333, 0.3333, 0.0679], ["C", 0.5, 0.6667, 0.0679], ["C", 0.5, 0.1667, 0.0679], ["C", 0.6667, 0.5, 0.0679], ["C", 0.8333, 0.8333, 0.0679], ["C", 0.6667, 1.0, 0.0679], ["C", 0.8333, 0.3333, 0.0679], ["C", 0.0, 0.6667, 0.0679], ["C", 0.0, 0.1667, 0.0679], ["Si", 0.1667, 0.5, 0.1088], ["Si", 0.3333, 0.8333, 0.1088], ["Si", 0.1667, 1.0, 0.1088], ["Si", 0.3333, 0.3333, 0.1088], ["Si", 0.5, 0.6667, 0.1088], ["Si", 0.5, 0.1667, 0.1088], ["Si", 0.6667, 0.5, 0.1088], ["Si", 0.8333, 0.8333, 0.1088], ["Si", 0.6667, 1.0, 0.1088], ["Si", 0.8333, 0.3333, 0.1088], ["Si", 0.0, 0.6667, 0.1088], ["Si", 0.0, 0.1667, 0.1088], ["C", 0.1667, 0.6667, 0.1224], ["C", 0.3333, 0.0, 0.1224], ["C", 0.1667, 0.1667, 0.1224], ["C", 0.3333, 0.5, 0.1224], ["C", 0.5, 0.8333, 0.1224], ["C", 0.5, 0.3333, 0.1224], ["C", 0.6667, 0.6667, 0.1224], ["C", 0.8333, 0.0, 0.1224], ["C", 0.6667, 0.1667, 0.1224], ["C", 0.8333, 0.5, 0.1224], ["C", 0.0, 0.8333, 0.1224], ["C", 0.0, 0.3333, 0.1224], ["Si", 0.1667, 0.6667, 0.1632], ["Si", 0.3333, 0.0, 0.1632], ["Si", 0.1667, 0.1667, 0.1632], ["Si", 0.3333, 0.5, 0.1632], ["Si", 0.5, 0.8333, 0.1632], ["Si", 0.5, 0.3333, 0.1632], ["Si", 0.6667, 0.6667, 0.1632], ["Si", 0.8333, 0.0, 0.1632], ["Si", 0.6667, 0.1667, 0.1632], ["Si", 0.8333, 0.5, 0.1632], ["Si", 0.0, 0.8333, 0.1632], ["Si", 0.0, 0.3333, 0.1632], ["C", 1.0, 0.5, 0.1767], ["C", 0.1667, 0.8333, 0.1767], ["C", 0.0, 0.0, 0.1767], ["C", 0.1667, 0.3333, 0.1767], ["C", 0.3333, 0.6667, 0.1767], ["C", 0.3333, 0.1667, 0.1767], ["C", 0.5, 0.5, 0.1767], ["C", 0.6667, 0.8333, 0.1767], ["C", 0.5, 1.0, 0.1767], ["C", 0.6667, 0.3333, 0.1767], ["C", 0.8333, 0.6667, 0.1767], ["C", 0.8333, 0.1667, 0.1767], ["Si", 1.0, 0.5, 0.2176], ["Si", 0.1667, 0.8333, 0.2176], ["Si", 0.0, 0.0, 0.2176], ["Si", 0.1667, 0.3333, 0.2176], ["Si", 0.3333, 0.6667, 0.2176], ["Si", 0.3333, 0.1667, 0.2176], ["Si", 0.5, 0.5, 0.2176], ["Si", 0.6667, 0.8333, 0.2176], ["Si", 0.5, 1.0, 0.2176], ["Si", 0.6667, 0.3333, 0.2176], ["Si", 0.8333, 0.6667, 0.2176], ["Si", 0.8333, 0.1667, 0.2176], ["C", 0.1667, 0.6667, 0.2312], ["C", 0.3333, 0.0, 0.2312], ["C", 0.1667, 0.1667, 0.2312], ["C", 0.3333, 0.5, 0.2312], ["C", 0.5, 0.8333, 0.2312], ["C", 0.5, 0.3333, 0.2312], ["C", 0.6667, 0.6667, 0.2312], ["C", 0.8333, 0.0, 0.2312], ["C", 0.6667, 0.1667, 0.2312], ["C", 0.8333, 0.5, 0.2312], ["C", 0.0, 0.8333, 0.2312], ["C", 0.0, 0.3333, 0.2312], ["H", 0.1667, 0.6667, 0.2543], ["H", 0.3333, 0.0, 0.2543], ["H", 0.1667, 0.1667, 0.2543], ["H", 0.3333, 0.5, 0.2543], ["H", 0.5, 0.8333, 0.2543], ["H", 0.5, 0.3333, 0.2543], ["H", 0.6667, 0.6667, 0.2543], ["H", 0.8333, 0.0, 0.2543], ["H", 0.6667, 0.1667, 0.2543], ["H", 0.8333, 0.5, 0.2543], ["H", 0.0, 0.8333, 0.2543], ["H", 0.0, 0.3333, 0.2543], ["O", 0.4941, 0.3613, 0.6754], ["O", 0.8968, 0.6231, 0.8369], ["O", 0.3283, 0.4936, 0.6717], ["Ta", 0.6584, 0.4952, 0.6558], ["O", 0.4129, 0.8911, 0.8319], ["Ta", 0.3434, 0.6775, 0.6706], ["O", 0.5163, 0.6732, 0.9189], ["O", 0.9936, 0.8583, 0.6772], ["O", 0.6634, 0.3377, 0.9668], ["O", 0.0232, 0.7907, 0.8776], ["O", 0.5204, 0.5284, 0.7357], ["O", 0.6846, 0.6789, 0.6699], ["Ta", 0.6106, 0.7072, 0.8268], ["O", 0.1945, 0.6592, 0.8592], ["O", 0.5109, 0.8634, 0.6708], ["O", 0.2256, 0.5321, 0.9187], ["Ta", 0.6696, 0.6683, 0.9391], ["Ta", 0.3115, 0.3189, 0.6547], ["O", 0.5359, 0.0428, 0.8775], ["O", 0.7898, 0.3444, 0.7863], ["O", 0.1166, 0.8314, 0.9621], ["O", 0.9756, 0.9833, 0.6262], ["O", 0.006, 0.0012, 0.9658], ["O", 0.3775, 0.1049, 0.8389], ["O", 0.2274, 0.1948, 0.7324], ["O", 0.1732, 0.1636, 0.6776], ["O", 0.7477, 0.763, 0.8563], ["O", 0.6313, 0.8383, 0.7381], ["Si", 0.841, 0.1787, 0.9312], ["O", 0.7186, 0.0224, 0.9185], ["O", 0.5028, 0.493, 0.6274], ["O", 0.0467, 0.3926, 0.8016], ["O", 0.8021, 0.9982, 0.6732], ["O", 0.4655, 0.1629, 0.9151], ["Si", 0.8509, 0.4526, 0.7589], ["O", 0.8382, 0.6801, 0.6272], ["O", 0.2366, 0.6685, 0.8021], ["O", 0.1713, 0.3462, 0.9639], ["O", 0.6831, 0.8158, 0.9662], ["O", 0.4758, 0.3103, 0.7701], ["Si", 0.6688, 0.1994, 0.7181], ["O", 0.614, 0.5295, 0.8158], ["O", 0.68, 0.8498, 0.6264], ["O", 0.8867, 0.1273, 0.8245], ["O", 0.2744, 0.3196, 0.9143], ["O", 0.9991, 0.5328, 0.6276], ["Ta", 0.0932, 0.0203, 0.7072], ["O", 0.1456, 0.0007, 0.9198], ["Ta", 0.4551, 0.6533, 0.7437], ["O", 0.5129, 0.0148, 0.9612], ["Ta", 0.0005, 0.6018, 0.8682], ["O", 0.9663, 0.4886, 0.9644], ["O", 0.8131, 0.6321, 0.9669], ["O", 0.7496, 0.1103, 0.7259], ["O", 0.3311, 0.182, 0.9665], ["O", 0.8083, 0.1592, 0.6277], ["O", 0.2688, 0.532, 0.7612], ["Si", 0.7802, 0.9902, 0.7395], ["O", 0.2023, 0.9533, 0.7261], ["O", 0.9117, 0.3975, 0.8538], ["O", 0.3925, 0.8276, 0.916], ["O", 0.0263, 0.5426, 0.7594], ["Si", 0.3135, 0.7192, 0.8332], ["O", 0.5213, 0.5207, 0.9653], ["O", 0.8468, 0.1662, 0.9657], ["O", 0.8708, 0.8041, 0.9264], ["O", 0.5445, 0.6582, 0.7828], ["O", 0.6571, 0.1805, 0.6824], ["Ta", 0.5978, 0.5067, 0.7752], ["O", 0.8356, 0.0459, 0.7718], ["Si", 0.3719, 0.6771, 0.9293], ["O", 0.6444, 0.8922, 0.8137], ["O", 0.9201, 0.9868, 0.7246], ["Si", 0.1425, 0.5307, 0.7812], ["Si", 0.0224, 0.8915, 0.9434], ["O", 0.1826, 0.3331, 0.6272], ["Ta", 0.8076, 0.4598, 0.9382], ["O", 0.3654, 0.6841, 0.7119], ["Si", 0.8133, 0.9847, 0.8042], ["Ta", 0.3393, 0.1306, 0.7506], ["Ta", 0.8283, 0.8608, 0.6541], ["Si", 0.4989, 0.0549, 0.8439], ["O", 0.351, 0.6791, 0.9639], ["O", 0.6718, 0.3687, 0.6269], ["O", 0.0998, 0.0398, 0.8383], ["Ta", 0.0169, 0.6764, 0.6542], ["O", 0.1653, 0.6786, 0.6758], ["O", 0.0025, 0.2568, 0.9179], ["O", 0.84, 0.5431, 0.6736], ["O", 0.7577, 0.2675, 0.9226], ["O", 0.334, 0.1929, 0.6273], ["O", 0.1425, 0.8251, 0.6271], ["Si", 0.1646, 0.3676, 0.9293], ["Ta", 0.9564, 0.8281, 0.8422], ["O", 0.8546, 0.8568, 0.8069], ["O", 0.3334, 0.6743, 0.6282], ["Ta", 0.6586, 0.046, 0.6561], ["O", 0.4238, 0.6546, 0.8401], ["O", 0.129, 0.8436, 0.8212], ["Ta", 0.8563, 0.2878, 0.8204], ["O", 0.7855, 0.5631, 0.7626], ["O", 0.7763, 0.3639, 0.7291], ["O", 0.5063, 0.1368, 0.7316], ["O", 0.6793, 0.5115, 0.92], ["Si", 0.2236, 0.019, 0.8216], ["O", 0.945, 0.5429, 0.9069], ["Ta", 0.3105, 0.1746, 0.9275], ["O", 0.6498, 0.1664, 0.8287], ["O", 0.2572, 0.0612, 0.7868], ["O", 0.5186, 0.0206, 0.6271], ["Ta", 0.539, 0.0242, 0.918]]}, "structure_after_r2scan": {"lattice_angstrom": [[9.228, 5.328, 0.0], [-9.228, 5.328, 0.0], [0.0, 0.0, 46.284]], "sites_fractional": [["Si", 0.0012, 0.5038, 0.5921], ["Si", 0.1648, 0.8328, 0.592], ["Si", 0.9978, 0.9982, 0.591], ["Si", 0.1683, 0.3319, 0.5922], ["Si", 0.3343, 0.6672, 0.5935], ["Si", 0.3339, 0.1686, 0.5917], ["Si", 0.5001, 0.4982, 0.5918], ["Si", 0.6684, 0.8365, 0.5912], ["Si", 0.5026, 0.0031, 0.5922], ["Si", 0.6677, 0.3376, 0.5915], ["Si", 0.8358, 0.6687, 0.5907], ["Si", 0.8314, 0.1663, 0.5922], ["C", 0.1689, 0.668, 0.5788], ["C", 0.3335, 0.0003, 0.5797], ["C", 0.1655, 0.1651, 0.5782], ["C", 0.3343, 0.501, 0.5792], ["C", 0.5, 0.8342, 0.5791], ["C", 0.5003, 0.3337, 0.5777], ["C", 0.6669, 0.6674, 0.579], ["C", 0.8336, 0.0022, 0.5776], ["C", 0.6674, 0.1701, 0.5785], ["C", 0.8351, 0.5021, 0.578], ["C", 0.0007, 0.8338, 0.5776], ["C", 0.0007, 0.3347, 0.5802], ["Si", 0.1672, 0.6668, 0.538], ["Si", 0.3333, 0.9999, 0.5381], ["Si", 0.1663, 0.1662, 0.5377], ["Si", 0.3335, 0.5002, 0.5381], ["Si", 0.4997, 0.8332, 0.538], ["Si", 0.4999, 0.3332, 0.5375], ["Si", 0.6665, 0.6665, 0.5377], ["Si", 0.8333, 0.0005, 0.5374], ["Si", 0.6667, 0.1673, 0.5378], ["Si", 0.8338, 0.5004, 0.5375], ["Si", 0.0002, 0.8332, 0.5373], ["Si", 0.0, 0.3334, 0.5383], ["C", 0.1667, 0.5, 0.5242], ["C", 0.3333, 0.8333, 0.5242], ["C", 0.1667, 1.0, 0.5242], ["C", 0.3333, 0.3333, 0.5242], ["C", 0.5, 0.6667, 0.5242], ["C", 0.5, 0.1667, 0.5242], ["C", 0.6667, 0.5, 0.5242], ["C", 0.8333, 0.8333, 0.5242], ["C", 0.6667, 1.0, 0.5242], ["C", 0.8333, 0.3333, 0.5242], ["C", 0.0, 0.6667, 0.5242], ["C", 0.0, 0.1667, 0.5242], ["Si", 0.1667, 0.5, 0.4833], ["Si", 0.3333, 0.8333, 0.4833], ["Si", 0.1667, 1.0, 0.4833], ["Si", 0.3333, 0.3333, 0.4833], ["Si", 0.5, 0.6667, 0.4833], ["Si", 0.5, 0.1667, 0.4833], ["Si", 0.6667, 0.5, 0.4833], ["Si", 0.8333, 0.8333, 0.4833], ["Si", 0.6667, 1.0, 0.4833], ["Si", 0.8333, 0.3333, 0.4833], ["Si", 0.0, 0.6667, 0.4833], ["Si", 0.0, 0.1667, 0.4833], ["C", 0.1667, 0.6667, 0.4697], ["C", 0.3333, 0.0, 0.4697], ["C", 0.1667, 0.1667, 0.4697], ["C", 0.3333, 0.5, 0.4697], ["C", 0.5, 0.8333, 0.4697], ["C", 0.5, 0.3333, 0.4697], ["C", 0.6667, 0.6667, 0.4697], ["C", 0.8333, 0.0, 0.4697], ["C", 0.6667, 0.1667, 0.4697], ["C", 0.8333, 0.5, 0.4697], ["C", 0.0, 0.8333, 0.4697], ["C", 0.0, 0.3333, 0.4697], ["Si", 0.1667, 0.6667, 0.4289], ["Si", 0.3333, 0.0, 0.4289], ["Si", 0.1667, 0.1667, 0.4289], ["Si", 0.3333, 0.5, 0.4289], ["Si", 0.5, 0.8333, 0.4289], ["Si", 0.5, 0.3333, 0.4289], ["Si", 0.6667, 0.6667, 0.4289], ["Si", 0.8333, 0.0, 0.4289], ["Si", 0.6667, 0.1667, 0.4289], ["Si", 0.8333, 0.5, 0.4289], ["Si", 0.0, 0.8333, 0.4289], ["Si", 0.0, 0.3333, 0.4289], ["C", 1.0, 0.5, 0.4154], ["C", 0.1667, 0.8333, 0.4154], ["C", 0.0, 0.0, 0.4154], ["C", 0.1667, 0.3333, 0.4154], ["C", 0.3333, 0.6667, 0.4154], ["C", 0.3333, 0.1667, 0.4154], ["C", 0.5, 0.5, 0.4154], ["C", 0.6667, 0.8333, 0.4154], ["C", 0.5, 1.0, 0.4154], ["C", 0.6667, 0.3333, 0.4154], ["C", 0.8333, 0.6667, 0.4154], ["C", 0.8333, 0.1667, 0.4154], ["Si", 1.0, 0.5, 0.3745], ["Si", 0.1667, 0.8333, 0.3745], ["Si", 0.0, 0.0, 0.3745], ["Si", 0.1667, 0.3333, 0.3745], ["Si", 0.3333, 0.6667, 0.3745], ["Si", 0.3333, 0.1667, 0.3745], ["Si", 0.5, 0.5, 0.3745], ["Si", 0.6667, 0.8333, 0.3745], ["Si", 0.5, 1.0, 0.3745], ["Si", 0.6667, 0.3333, 0.3745], ["Si", 0.8333, 0.6667, 0.3745], ["Si", 0.8333, 0.1667, 0.3745], ["C", 0.1667, 0.6667, 0.3609], ["C", 0.3333, 0.0, 0.3609], ["C", 0.1667, 0.1667, 0.3609], ["C", 0.3333, 0.5, 0.3609], ["C", 0.5, 0.8333, 0.3609], ["C", 0.5, 0.3333, 0.3609], ["C", 0.6667, 0.6667, 0.3609], ["C", 0.8333, 0.0, 0.3609], ["C", 0.6667, 0.1667, 0.3609], ["C", 0.8333, 0.5, 0.3609], ["C", 0.0, 0.8333, 0.3609], ["C", 0.0, 0.3333, 0.3609], ["H", 0.1667, 0.6667, 0.3377], ["H", 0.3333, 0.0, 0.3377], ["H", 0.1667, 0.1667, 0.3377], ["H", 0.3333, 0.5, 0.3377], ["H", 0.5, 0.8333, 0.3377], ["H", 0.5, 0.3333, 0.3377], ["H", 0.6667, 0.6667, 0.3377], ["H", 0.8333, 0.0, 0.3377], ["H", 0.6667, 0.1667, 0.3377], ["H", 0.8333, 0.5, 0.3377], ["H", 0.0, 0.8333, 0.3377], ["H", 0.0, 0.3333, 0.3377], ["Si", 0.9936, 0.4966, 0.9996], ["Si", 0.1558, 0.8306, 0.9978], ["Si", 0.9982, 0.9988, 0.0011], ["Si", 0.1669, 0.336, 0.9997], ["Si", 0.3365, 0.6687, 0.999], ["Si", 0.332, 0.1676, 0.0018], ["Si", 0.5029, 0.5021, 0.0003], ["Si", 0.6698, 0.8302, 0.0007], ["Si", 0.5021, 0.0011, 0.9971], ["Si", 0.6641, 0.3309, 0.0017], ["Si", 0.8276, 0.6574, 0.002], ["Si", 0.8345, 0.1655, 0.0009], ["C", 0.1651, 0.6668, 0.011], ["C", 0.3304, 0.9966, 0.0113], ["C", 0.165, 0.1678, 0.0136], ["C", 0.3338, 0.5011, 0.0129], ["C", 0.502, 0.8351, 0.0124], ["C", 0.4981, 0.3329, 0.0142], ["C", 0.6661, 0.6645, 0.0153], ["C", 0.8332, 0.9994, 0.0141], ["C", 0.6658, 0.1641, 0.0133], ["C", 0.8315, 0.4958, 0.0154], ["C", 0.995, 0.8301, 0.014], ["C", 0.0005, 0.3341, 0.0134], ["Si", 0.1662, 0.6669, 0.0533], ["Si", 0.3327, 0.9985, 0.0535], ["Si", 0.1662, 0.1672, 0.0545], ["Si", 0.3335, 0.5003, 0.054], ["Si", 0.5006, 0.8341, 0.0537], ["Si", 0.4997, 0.3337, 0.0547], ["Si", 0.6665, 0.6662, 0.0551], ["Si", 0.8331, 0.9996, 0.0546], ["Si", 0.6662, 0.1655, 0.0542], ["Si", 0.8331, 0.4991, 0.0551], ["Si", 0.999, 0.8325, 0.0545], ["Si", 0.0002, 0.3338, 0.0542], ["C", 0.1667, 0.5, 0.0679], ["C", 0.3333, 0.8333, 0.0679], ["C", 0.1667, 1.0, 0.0679], ["C", 0.3333, 0.3333, 0.0679], ["C", 0.5, 0.6667, 0.0679], ["C", 0.5, 0.1667, 0.0679], ["C", 0.6667, 0.5, 0.0679], ["C", 0.8333, 0.8333, 0.0679], ["C", 0.6667, 1.0, 0.0679], ["C", 0.8333, 0.3333, 0.0679], ["C", 0.0, 0.6667, 0.0679], ["C", 0.0, 0.1667, 0.0679], ["Si", 0.1667, 0.5, 0.1088], ["Si", 0.3333, 0.8333, 0.1088], ["Si", 0.1667, 1.0, 0.1088], ["Si", 0.3333, 0.3333, 0.1088], ["Si", 0.5, 0.6667, 0.1088], ["Si", 0.5, 0.1667, 0.1088], ["Si", 0.6667, 0.5, 0.1088], ["Si", 0.8333, 0.8333, 0.1088], ["Si", 0.6667, 1.0, 0.1088], ["Si", 0.8333, 0.3333, 0.1088], ["Si", 0.0, 0.6667, 0.1088], ["Si", 0.0, 0.1667, 0.1088], ["C", 0.1667, 0.6667, 0.1224], ["C", 0.3333, 0.0, 0.1224], ["C", 0.1667, 0.1667, 0.1224], ["C", 0.3333, 0.5, 0.1224], ["C", 0.5, 0.8333, 0.1224], ["C", 0.5, 0.3333, 0.1224], ["C", 0.6667, 0.6667, 0.1224], ["C", 0.8333, 0.0, 0.1224], ["C", 0.6667, 0.1667, 0.1224], ["C", 0.8333, 0.5, 0.1224], ["C", 0.0, 0.8333, 0.1224], ["C", 0.0, 0.3333, 0.1224], ["Si", 0.1667, 0.6667, 0.1632], ["Si", 0.3333, 0.0, 0.1632], ["Si", 0.1667, 0.1667, 0.1632], ["Si", 0.3333, 0.5, 0.1632], ["Si", 0.5, 0.8333, 0.1632], ["Si", 0.5, 0.3333, 0.1632], ["Si", 0.6667, 0.6667, 0.1632], ["Si", 0.8333, 0.0, 0.1632], ["Si", 0.6667, 0.1667, 0.1632], ["Si", 0.8333, 0.5, 0.1632], ["Si", 0.0, 0.8333, 0.1632], ["Si", 0.0, 0.3333, 0.1632], ["C", 1.0, 0.5, 0.1767], ["C", 0.1667, 0.8333, 0.1767], ["C", 0.0, 0.0, 0.1767], ["C", 0.1667, 0.3333, 0.1767], ["C", 0.3333, 0.6667, 0.1767], ["C", 0.3333, 0.1667, 0.1767], ["C", 0.5, 0.5, 0.1767], ["C", 0.6667, 0.8333, 0.1767], ["C", 0.5, 1.0, 0.1767], ["C", 0.6667, 0.3333, 0.1767], ["C", 0.8333, 0.6667, 0.1767], ["C", 0.8333, 0.1667, 0.1767], ["Si", 1.0, 0.5, 0.2176], ["Si", 0.1667, 0.8333, 0.2176], ["Si", 0.0, 0.0, 0.2176], ["Si", 0.1667, 0.3333, 0.2176], ["Si", 0.3333, 0.6667, 0.2176], ["Si", 0.3333, 0.1667, 0.2176], ["Si", 0.5, 0.5, 0.2176], ["Si", 0.6667, 0.8333, 0.2176], ["Si", 0.5, 1.0, 0.2176], ["Si", 0.6667, 0.3333, 0.2176], ["Si", 0.8333, 0.6667, 0.2176], ["Si", 0.8333, 0.1667, 0.2176], ["C", 0.1667, 0.6667, 0.2312], ["C", 0.3333, 0.0, 0.2312], ["C", 0.1667, 0.1667, 0.2312], ["C", 0.3333, 0.5, 0.2312], ["C", 0.5, 0.8333, 0.2312], ["C", 0.5, 0.3333, 0.2312], ["C", 0.6667, 0.6667, 0.2312], ["C", 0.8333, 0.0, 0.2312], ["C", 0.6667, 0.1667, 0.2312], ["C", 0.8333, 0.5, 0.2312], ["C", 0.0, 0.8333, 0.2312], ["C", 0.0, 0.3333, 0.2312], ["H", 0.1667, 0.6667, 0.2543], ["H", 0.3333, 0.0, 0.2543], ["H", 0.1667, 0.1667, 0.2543], ["H", 0.3333, 0.5, 0.2543], ["H", 0.5, 0.8333, 0.2543], ["H", 0.5, 0.3333, 0.2543], ["H", 0.6667, 0.6667, 0.2543], ["H", 0.8333, 0.0, 0.2543], ["H", 0.6667, 0.1667, 0.2543], ["H", 0.8333, 0.5, 0.2543], ["H", 0.0, 0.8333, 0.2543], ["H", 0.0, 0.3333, 0.2543], ["O", 0.4964, 0.3509, 0.6748], ["O", 0.9103, 0.5777, 0.8359], ["O", 0.3279, 0.4813, 0.6713], ["Ta", 0.6609, 0.4865, 0.6555], ["O", 0.4242, 0.8426, 0.8381], ["Ta", 0.346, 0.6665, 0.6715], ["O", 0.5154, 0.6682, 0.9192], ["O", 0.9978, 0.8427, 0.6756], ["O", 0.6602, 0.3324, 0.9668], ["O", 0.0401, 0.7502, 0.8762], ["O", 0.5288, 0.4866, 0.7351], ["O", 0.6851, 0.6701, 0.6695], ["Ta", 0.6233, 0.6613, 0.827], ["O", 0.2005, 0.6043, 0.8601], ["O", 0.5143, 0.8504, 0.6714], ["O", 0.2252, 0.5292, 0.9193], ["Ta", 0.6711, 0.666, 0.9392], ["Ta", 0.3142, 0.3101, 0.6538], ["O", 0.5453, 0.0376, 0.8778], ["O", 0.8049, 0.3034, 0.787], ["O", 0.1171, 0.8276, 0.9624], ["O", 0.9773, 0.9766, 0.6259], ["O", 0.0066, 0.9978, 0.9657], ["O", 0.3913, 0.0607, 0.8333], ["O", 0.2348, 0.1672, 0.7329], ["O", 0.1788, 0.1532, 0.6773], ["O", 0.7643, 0.72, 0.8558], ["O", 0.6494, 0.7933, 0.7386], ["Si", 0.8404, 0.1714, 0.9319], ["O", 0.7204, 0.0137, 0.9194], ["O", 0.5023, 0.485, 0.6275], ["O", 0.0627, 0.3492, 0.802], ["O", 0.8102, 0.9866, 0.6735], ["O", 0.4652, 0.1576, 0.9146], ["Si", 0.8668, 0.4156, 0.7602], ["O", 0.8385, 0.6725, 0.6271], ["O", 0.2585, 0.6256, 0.8037], ["O", 0.1712, 0.3446, 0.9642], ["O", 0.6865, 0.8137, 0.9662], ["O", 0.475, 0.2686, 0.7716], ["Si", 0.683, 0.1699, 0.7182], ["O", 0.6269, 0.4862, 0.8155], ["O", 0.6814, 0.849, 0.6268], ["O", 0.9011, 0.0795, 0.8249], ["O", 0.2727, 0.3145, 0.9146], ["O", 0.0006, 0.5244, 0.6275], ["Ta", 0.1043, 0.0057, 0.7055], ["O", 0.1463, 0.9945, 0.9195], ["Ta", 0.4664, 0.6141, 0.7431], ["O", 0.5128, 0.0109, 0.9616], ["Ta", 0.0069, 0.5539, 0.868], ["O", 0.9649, 0.4856, 0.9645], ["O", 0.8117, 0.6271, 0.9669], ["O", 0.7405, 0.063, 0.7276], ["O", 0.3293, 0.1765, 0.9661], ["O", 0.8131, 0.1528, 0.6274], ["O", 0.2794, 0.4917, 0.7608], ["Si", 0.7876, 0.9528, 0.7398], ["O", 0.2177, 0.9337, 0.7209], ["O", 0.9186, 0.3492, 0.8538], ["O", 0.3942, 0.8254, 0.9162], ["O", 0.0419, 0.5098, 0.762], ["Si", 0.3275, 0.6706, 0.8357], ["O", 0.5233, 0.5192, 0.9654], ["O", 0.8497, 0.1629, 0.9662], ["O", 0.8745, 0.7984, 0.9263], ["O", 0.5505, 0.6125, 0.783], ["O", 0.6745, 0.1622, 0.6828], ["Ta", 0.605, 0.4636, 0.7748], ["O", 0.8431, 0.0062, 0.7723], ["Si", 0.3725, 0.6751, 0.9296], ["O", 0.6542, 0.8459, 0.8141], ["O", 0.9303, 0.9624, 0.724], ["Si", 0.1587, 0.4907, 0.7823], ["Si", 0.0251, 0.8886, 0.9436], ["O", 0.1828, 0.3245, 0.6271], ["Ta", 0.804, 0.4521, 0.9388], ["O", 0.3807, 0.6619, 0.7127], ["Si", 0.8226, 0.9382, 0.8041], ["Ta", 0.3475, 0.0965, 0.7486], ["Ta", 0.8332, 0.85, 0.6536], ["Si", 0.5101, 0.0152, 0.8436], ["O", 0.3522, 0.6774, 0.964], ["O", 0.6727, 0.3609, 0.6266], ["O", 0.1124, 0.9922, 0.835], ["Ta", 0.0213, 0.6679, 0.6543], ["O", 0.1682, 0.6694, 0.6768], ["O", 0.0015, 0.2547, 0.9184], ["O", 0.8417, 0.5335, 0.6734], ["O", 0.7463, 0.2508, 0.9242], ["O", 0.3357, 0.1839, 0.6268], ["O", 0.1441, 0.8174, 0.6273], ["Si", 0.1648, 0.3641, 0.9297], ["Ta", 0.9713, 0.7831, 0.841], ["O", 0.8619, 0.8084, 0.8058], ["O", 0.3343, 0.6667, 0.629], ["Ta", 0.6644, 0.0287, 0.6546], ["O", 0.4376, 0.606, 0.8419], ["O", 0.1416, 0.7943, 0.8194], ["Ta", 0.8698, 0.24, 0.8203], ["O", 0.7942, 0.5197, 0.7629], ["O", 0.8016, 0.3297, 0.7298], ["O", 0.5208, 0.1165, 0.7307], ["O", 0.6819, 0.5087, 0.92], ["Si", 0.2339, 0.9692, 0.8179], ["O", 0.9336, 0.5034, 0.9058], ["Ta", 0.3106, 0.1695, 0.9272], ["O", 0.6625, 0.1126, 0.8274], ["O", 0.2594, 0.0044, 0.783], ["O", 0.5204, 0.0116, 0.6274], ["Ta", 0.5439, 0.0233, 0.9186]]}, "definitions": "The barrier for holes is the channel's valence edge less the insulator's, and that for electrons is the insulator's conduction edge less the channel's. By our own rule, the glass's valence edge passes over one filled level for every 20 anions, which in oxides usually puts it 0.2 to 0.7 eV under the highest, and with nitrogen can put it further. Its conduction edge passes over up to as many empty levels that are spread over fewer than ten atoms.", "run_times": ["r²SCAN and HSE06 on the channel's crystal (8 atoms): 8 s on 16 vCPUs (Intel Xeon).", "melt, quench and vibrations of the glass with PET-MAD, 6 runs (99 atoms): 1,942 to 2,043 s each on 4 vCPUs (AMD EPYC).", "r²SCAN relaxation of the glass in the DFT code, 6 runs (99 atoms): 217 to 488 s each on 16 vCPUs (AMD EPYC, Intel Xeon).", "levels of the glass in the DFT code, once with HSE06 and twice with dielectric-dependent PBE0, 6 runs (99 atoms): 219 to 528 s each on 16 vCPUs (AMD EPYC, Intel Xeon).", "melt and quench of the insulator on the channel with PET-MAD, 10 runs (279 atoms): 925 to 2,031 s each on 16 vCPUs (AMD EPYC, Intel Xeon).", "r²SCAN relaxation of the stack in the DFT code, 10 runs (375 atoms): 217 to 557 s each on 16 vCPUs (AMD EPYC, Intel Xeon)."]}